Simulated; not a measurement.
{"step": "IrCl* → Ir* + Cl*", "face": "IrAl(110)", "about": "Part of a network of reactions for the thermal atomic layer deposition of IrAl on itself. The slab was cut from the crystal at rev-vdW-DF2's lattice (a = 3.006 Å), and is 6.5 Å thick, with its lowest 50% of atoms held and Al and Ir outermost. In rev-vdW-DF2 it had the lowest surface energy, by only 1 to 3%, of 8 endings of 5 low-index faces that aren't polar, each in its smallest cell, at chemical potentials midway between those of the film's equilibria with its two neighbouring solids. In rev-vdW-DF2's tests of this slab with Cl, CO and an adatom, a finer k-mesh than the energies' moved an energy of adsorption by up to 0.04 eV (2.2%), a wider cell (where the site was the same) by 0.02 eV (1.0%), and more held layers by 0.08 eV (4.1%), where the percentages are of those energies' mean size.", "method": "Plane-wave PAW DFT in our DFT code. rev-vdW-DF2 made the structures and vibrations, from starts that learned potentials proposed, and r²SCAN+rVV10, optB88-vdW and RPBE are single points on those structures. optB88-vdW is close kin to rev-vdW-DF2, so their agreement shows little, and RPBE has no dispersion, so it binds large fragments too weakly. A star marks what is adsorbed. Each fragment is alone in its cell on a clean face, where a film that grows is crowded and rough. Energies are electronic, with no zero-point energy unless they say so. The slab is Al32Ir32, with its lowest 32 atoms held, in a cell of 1.02 nm² by 22.5 Å, with a dipole correction. Its k-mesh is 2×2 shifted for structures and 3×3 for energies, which are extrapolated from a Gaussian smearing of 0.2 eV. Each energy had a search for lower electronic states. rev-vdW-DF2's also tested for a magnet, and the other methods have spin only where it found one. Wavenumbers are with the slab held still, so by the reduced mass the stretch of a bond to one of its atoms is too low, by up to about half where that atom is much the lighter. Reactants and products are each at their lowest found, and apart, from runs that aren't among those timed here. Atoms count as bonded within 1.22 times the sum of their covalent radii plus 0.1 Å, and hollows of different stacking aren't told apart.", "search": "The learned potential PET-MAD began 18 scans and 40 guesses with the bonds half made, and refined the lowest, which it also tried at 24 other places. Another learned potential climbed from 32 copies of the lowest tops. DFT tried 2 of the lowest paths, and a lower one may exist. Moves between sites and conformers are taken to be faster than the step. One calculator jumped between all these structures, which is the likely cause of any warning on its trajectory's energy.", "known_errors": ["Against 15 barriers of small molecules on Ru, Rh, Ir and NiAl, derived from measurements (three are those of functionals that match molecular beams, one of them RPBE), the mean absolute error was 0.41 eV (46% of the mean size) in rev-vdW-DF2, 0.50 (55%) in r²SCAN+rVV10, 0.35 (39%) in optB88-vdW and 0.16 (18%) in RPBE. On average rev-vdW-DF2 put the 7 from the gas 0.56 eV (77%) too low, the 5 splittings on the surface 0.29 eV (31%) too low and the 3 recombinations 0.28 eV (22%) too high. In rev-vdW-DF2, 29 differences between them of over 0.2 eV (0.87 on average) were 58% off, and 86% had the right sign. So rev-vdW-DF2 missed our pass mark (0.2 eV and 25%, with differences under 50% off and 85% right in sign). RPBE met it. Trends between faces are barely tested. No measured case had a halogen, a precursor or a large ligand, or was on Mo or a silicide.", "In all 26 whole reactions that were checked against tabulated enthalpies (of metal halides, carbonyls and RuO₄), all four methods put the way from the gaseous precursor to the film too far uphill, by a mean 1.6 to 1.9 eV a molecule (47% to 57% of the mean size). Their spread doesn't show this error, and how it's shared among the steps is unknown.", "A random 162 steps were searched again on PET-MAD alone, about three times as hard and from another seed. In rev-vdW-DF2 its top was over 0.1 eV lower (about 14% of a typical barrier) in 24, and that much higher in 11. Only 10 of the lower ones were converged saddles that lead to the products, and those were at most 0.5 eV lower.", "As a test of the program alone, VASP made r²SCAN+rVV10 single points on the same structures for 1099 steps of smaller fragments without spin. Its barriers differed from our DFT code's by a mean 0.004 eV (0.6% of their mean size), and by at most 0.03."], "outcome": "The top is a saddle that was converged on DFT's forces, with a negative curvature along its mode. DFT relaxations from its two sides gave the structures before and after it. Those could stop at 0.05 eV/Å, so either may be a shelf and no true minimum.", "top_above_the_reactants_eV": {"rev-vdW-DF2": 0.64, "r²SCAN+rVV10": 0.66, "optB88-vdW": 0.64, "RPBE": 0.83, "range": "0.19 eV, 27% of their mean size (0.02 eV without RPBE)"}, "reaction_energy_eV": {"rev-vdW-DF2": 0.55, "r²SCAN+rVV10": 0.6, "optB88-vdW": 0.54, "RPBE": 0.74, "range": "0.20 eV, 33% of their mean size (0.06 eV without RPBE)", "signs": "agree"}, "rates": {"about": "By transition-state theory, at kT/h over the highest in free energy of the top and the two sides, with no tunnelling, diffusion or count of equivalent paths. Where two fragments meet, a constant is per site, and is to be multiplied by both coverages. The adsorbate's atoms vibrate harmonically on a rigid slab, with imaginary modes and those under 50 cm⁻¹ raised to that, which understates the entropy of what is loosely bound.", "°C": [200, 300, 400], "forward": {"rev-vdW-DF2_zero_point_change_to_the_top_eV": -0.01, "rev-vdW-DF2_prefactor_over_the_top_at_300_°C_per_s": "2.5e+12", "log10_rate_constant_per_s": {"rev-vdW-DF2": [5.7, 6.9, 7.7], "r²SCAN+rVV10": [5.5, 6.7, 7.6], "optB88-vdW": [5.7, 6.9, 7.7], "RPBE": [3.7, 5.2, 6.3], "range": [2.0, 1.7, 1.4], "range_without_RPBE": [0.2, 0.2, 0.1]}}, "backward": {"rev-vdW-DF2_zero_point_change_to_the_top_eV": -0.01, "rev-vdW-DF2_prefactor_over_the_top_at_300_°C_per_s": "2.5e+12", "log10_rate_constant_per_s": {"rev-vdW-DF2": [11.5, 11.6, 11.8], "r²SCAN+rVV10": [11.8, 11.9, 12.0], "optB88-vdW": [11.4, 11.6, 11.7], "RPBE": [11.5, 11.7, 11.8], "range": [0.4, 0.3, 0.3], "range_without_RPBE": [0.4, 0.3, 0.3]}}}, "in_rev-vdW-DF2": {"apart": {"IrCl*": "Ir to 2 Al and 2 Ir", "Ir*": "Ir to 2 Al and 2 Ir", "Cl*": "Cl to 2 Al and 1 Ir"}, "along_the_path": {"before": {"eV_against_the_top_on_the_structures_mesh": -0.15, "parting_Ir1–Cl2_Å": 2.4, "bonded": "Ir to 2 Al and 2 Ir; Cl to 1 Ir"}, "top": {"eV_against_the_top_on_the_structures_mesh": 0.0, "parting_Ir1–Cl2_Å": 3.01, "bonded": "Ir to 2 Al and 2 Ir; Cl to 1 Ir"}, "after": {"eV_against_the_top_on_the_structures_mesh": -0.05, "parting_Ir1–Cl2_Å": 3.56, "bonded": "Ir to 2 Al and 2 Ir; Cl to 2 Al and 1 Ir"}}, "at_the_top": {"bonds_to_the_slab_Å": {"Ir1–Al(s)": [2.34, 2.34], "Ir1–Ir(s)": [2.64, 2.67], "Cl2–Ir(s)": [2.44]}, "bader_charge_e": -1.54, "bader_charges_e": {"Ir1": -1.02, "Cl2": -0.52}, "work_function_eV": {"clean": 5.22, "with_it": 5.22}, "d_band_centre_of_the_bonded_atoms_when_clean_eV": -1.69, "largest_move_of_a_slab_atom_Å": 0.27, "wavenumbers_cm-1": "75i 48 82 123 150 242", "structure_Å": "Ir1 0.00 0.00 1.47; Cl2 -2.38 1.72 2.12; Al(s) -1.04 -1.43 -0.06; Al(s) 1.00 1.46 -0.06; Ir(s) -1.71 1.21 -0.18; Ir(s) 1.69 -1.19 -0.17"}}, "run_times": ["a search for a fragment's poses with the learned potential PET-MAD (66 atoms): 179 s on 16 vCPUs (Intel Xeon).", "a search for a step's saddles with the learned potential PET-MAD (66 atoms): 608 s on 16 vCPUs (AMD EPYC).", "rev-vdW-DF2 search for a saddle and its ends in our DFT code, with the learned potential PET-MAD choosing the steps (66 atoms): 328 s on 16 vCPUs (AMD EPYC).", "rev-vdW-DF2 relaxation of a slab in our DFT code (64 atoms): 18 s on 16 vCPUs (AMD EPYC).", "rev-vdW-DF2 single point on a slab in our DFT code, with a search for lower electronic states, 3 runs (64 to 66 atoms): 18 to 173 s each on 16 vCPUs (AMD EPYC).", "r²SCAN+rVV10 single point on a slab in our DFT code, with a search for lower electronic states, 2 runs (64 to 66 atoms): 67 to 87 s each on 16 vCPUs (AMD EPYC).", "optB88-vdW single point on a slab in our DFT code, with a search for lower electronic states, 2 runs (64 to 66 atoms): 24 to 36 s each on 16 vCPUs (AMD EPYC).", "RPBE single point on a slab in our DFT code, with a search for lower electronic states, 2 runs (64 to 66 atoms): 18 to 24 s each on 16 vCPUs (AMD EPYC).", "searches for saddles and their ends with a learned potential, and not DFT (66 atoms): 13 s on one shared H100.", "rev-vdW-DF2 force constants of an adsorbate by finite differences in our DFT code (66 atoms): 342 s on 16 vCPUs (Intel Xeon)."]}